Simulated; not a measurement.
{"property": "hyperfine couplings of a paramagnetic defect, as ESR and ENDOR would see them", "host": "α-Al₂O₃", "formula": "Al2O3", "defect": "a vacancy of Al", "symbol": "v_Al", "charge": 3, "spin_S": "2", "method": "Every coupling is calculated by DFT, and not measured, in the plane-wave PAW program VASP 6.6.1 (a patched build), with the tensors as in Szász, Hornos, Marsman and Gali (Phys. Rev. B 88, 075202). Each is under its method's name: the screened hybrid HSE06; DD-PBE0, an unscreened hybrid with a share of 1/ε∞ = 0.322 of exact exchange (with ε∞ from r²SCAN in our DFT code); the meta-GGA r²SCAN; or the GGA PBEsol. With less exact exchange a trapped carrier tends to spread further. The cell has 190 sites, on r²SCAN's lattice from our DFT code, with the Γ point alone, a cutoff of 400 eV and the PAW files Al_GW and O. The starting structure and the spin came from an earlier search over sites, shapes and spins, in r²SCAN and HSE06 in our DFT code. HSE06 relaxed it at that spin, aiming at forces under 0.05 eV/Å. Each method was then made self-consistent at that one structure and spin, from HSE06's orbitals. The contact term includes VASP's perturbative term for the core's polarisation at O, which VASP finds with a GGA's potential in every method. It leaves out the frozen core's polarisation at Al. No zero-field splitting is given, since this method can't give one for spins on heavier atoms or on separate anions. The calculation is scalar-relativistic, with no spin–orbit coupling, and so has no g shift and no orbital term. It has no vibrations either. Nuclear spins, moments and abundances are from EasySpin's table, after Stone (IAEA INDC(NDS)-0658 and 0650).", "lab_check": "For nuclei other than transition-metal guests' own, the method passed its check against 73 measured couplings of 45 centres: HSE06's median error in a coupling's size was 7%, with 65 within 30%. DD-PBE0's was 7%, r²SCAN's 10% and PBEsol's 19%. HSE06's median error in 16 measured quadrupole couplings' sizes was 8%, and 58 of 71 centres had the point group of their source's model. Signs weren't checked, and many of the measured values were read from abstracts or from others' tables. Another 8 measured centres have no finished calculation.", "known_error": "In tests in HSE06 on a few centres, the largest coupling of the atom with the most spin changed by up to 7% in a cell twice as large (5 centres, in SiC, AlN, Si₃N₄ and HfO₂), by up to 3% with a higher cutoff and finer grids (9 centres), and by under 1% when relaxed further (10). In the first two of those tests, weaker couplings changed by up to 11% and 6%. All of those were at the Γ point. For five more centres in smaller cells of InGaZnO₄, In₂O₃ and ZnO, three of them at a mean-value point, the higher cutoff and finer grids changed none by over 4%. In narrower gaps the spin reaches further, and the errors are larger: for Se⁺ in Si, in PBEsol, 512 sites on a mesh changed the nearest Si's coupling by about 20%, and a weaker one by over a factor of two. Each PAW file was tested on a few small radicals or free ions, against all-electron X2C in PySCF in the same functional, with the coupling's operator by our own code. Each isotope below has VASP's error in a for the worst test with s-like spin, and for the worst with pure p or d spin, whose a comes from polarisation alone, where there was such a test. Those errors are percentages of the all-electron HSE06 value, and a positive one lies on the side away from zero. With p or d spin, much of r²SCAN's and PBEsol's difference from HSE06 in a is this error in the core's treatment, so b and the atoms' spins compare the functionals more fairly. The field gradients weren't tested in that way. Quadrupole couplings of B, Zn, Ga, Ge and In may be somewhat off. Searching 61 defects again, with three times the random moves, found a lower state at 7 of their 183 stable charges (4%).", "definitions": "Couplings are for H = S·A·I, with the state's whole spin S, and include the sign of the isotope's magnetic moment. The isotropic part a is the contact term. The axial part b is half of the dipolar principal value of largest size, so an axial tensor has a + 2b along its axis and a − b across it. At g = 2, 28.0 MHz splits a line by 1 mT. Vzz is the electric field gradient's principal value of largest size, and η is |Vxx − Vyy|/|Vzz|. In the methods other than HSE06, b and Vzz are from the principal values whose axes lie nearest to HSE06's. An atom's spin is the net spin, in electrons, of all the space that is nearer to it than to any other atom, so a vacancy's is shared among its neighbours. The parts by angular momentum are those within its PAW sphere, which misses much of a diffuse orbital and can take in some of a neighbour's. Places are in Å from the defect's middle. They and the axes are in the Cartesian frame of the primitive cell below. A small v is a vacancy.", "notes": ["The search met a lower state, at this charge or another, in which the host had rearranged further or another defect had formed. That state wasn't taken as a start.", "The search left doubts about this state, such as whether the rearranged host holds its carrier as much as the defect does, or whether it's the lowest.", "Another state, with Sz = 1, was relaxed too, and in HSE06 lies 0.00 eV above this one, which is too close to tell which is the ground state. That one has opposed spins, and so is a mixture of spin states, whose own energies usually lie further apart.", "The quadrupole coupling of Al may be somewhat too small, through its PAW file."], "structure_in_HSE06": {"in_words": "A 6-fold site of Al is empty. Of the host's other atoms, these have drawn together: O–O from 2.73 to 1.49 Å. Of the host's other atoms, these have drawn apart: O–Al from 1.97 to 2.98 Å.", "atoms_as_element_x_y_z_spin": ["O 1.35 0.31 0.15 0.07", "O 0.96 1.12 -1.05 0.01", "O -1.04 -1.54 0.84 0.81", "O -0.83 1.66 0.88 0.81", "O -1.54 -0.07 -1.50 0.78", "O 0.83 -1.42 -1.61 0.69", "O 1.46 -2.72 -3.46 0.25"]}, "spin_on_all_atoms_by_element": {"HSE06": {"Al": -0.07, "O": 4.07}, "DD-PBE0": {"Al": -0.07, "O": 4.07}, "r²SCAN": {"Al": -0.06, "O": 4.06}, "PBEsol": {"Al": -0.02, "O": 4.02}}, "isotopes": {"¹⁷O": {"I": "5/2", "γ/2π_MHz/T": -5.774, "Q_barn": -0.0256, "natural_abundance_percent": 0.038, "tests_on_radicals": {"with s-like spin": {"all_electron_a_in_HSE06_MHz": -275, "VASP's_error_percent": {"HSE06": 3, "r²SCAN": 15, "PBEsol": 6}}, "with pure p spin": {"all_electron_a_in_HSE06_MHz": -58.8, "VASP's_error_percent": {"HSE06": 5, "r²SCAN": 69, "PBEsol": 19}}, "VASP's_error_in_b_in_HSE06_percent": 2}}, "²⁷Al": {"I": "5/2", "γ/2π_MHz/T": 11.103, "Q_barn": 0.1466, "natural_abundance_percent": 100.0, "tests_on_radicals": {"with s-like spin": {"all_electron_a_in_HSE06_MHz": 640, "VASP's_error_percent": {"HSE06": -1, "r²SCAN": -5, "PBEsol": 0}}, "with pure p spin": {"all_electron_a_in_HSE06_MHz": -118, "VASP's_error_percent": {"HSE06": 4, "r²SCAN": 11, "PBEsol": -4}}, "VASP's_error_in_b_in_HSE06_percent": 0}}}, "about_the_shells": "No symmetry was imposed on the runs. The approximate point group has those of the crystal's operations that keep the nearby atoms within 0.07 Å (0.2 Å in a flexible network, if its bonds match), and the main spins and their couplings within 15%, in HSE06 or on a mesh if one was run. Spins and tensors are averaged over it, since the supercell and its k-point often have less symmetry than the defect. Where they split like nuclei by more than that, the group found is too low. A shell is the nuclei of one element that lie about as far from the defect's middle and whose principal values match within about 5% of the largest, by symmetry or by chance. Its values are their mean, and its place, neighbours and axis are those of one of them. Only the defect's own atoms, those with the most spin and the most strongly coupled are given, and none that lies nearly as close to the defect's image in the next cell. The values are for one frozen structure, whose spin can be gathered on fewer atoms than ESR finds. A real centre that hops or tunnels between like distortions shows their average, and one on another of the host's sites may differ.", "approximate_point_group": "C1", "shells": [{"nucleus": "¹⁷O", "count": 3, "role": "the one with the most spin in HSE06", "place_Å": "-0.83 1.66 0.88", "neighbours": "3 Al at 1.88 to 1.96 Å", "spin_on_each_atom": {"HSE06": 0.799, "DD-PBE0": 0.834, "r²SCAN": 0.728, "PBEsol": 0.624}, "spin_in_its_sphere_in_HSE06": {"s": 0.013, "p": 0.654}, "isotropic_a_MHz": {"HSE06": -13.4, "DD-PBE0": -15.1, "r²SCAN": -23.9, "PBEsol": -7.56}, "core's_part_of_a_in_HSE06_MHz": 26.0, "axial_b_MHz": {"HSE06": -30.4, "DD-PBE0": -31.7, "r²SCAN": -27.7, "PBEsol": -22.3}, "principal_values_in_HSE06_MHz": [-74.3, 17.6, 16.3], "axis_of_b_in_HSE06": "-0.46 0.88 -0.11", "quadrupole_coupling_eQVzz/h_MHz": {"HSE06": -13.0, "DD-PBE0": -13.7, "r²SCAN": -11.3, "PBEsol": -8.4}, "η_in_HSE06": 0.19}, {"nucleus": "¹⁷O", "count": 1, "place_Å": "0.83 -1.42 -1.61", "from_the_nearest_atom_with_the_most_spin_Å": 2.73, "neighbours": "3 Al at 1.84 to 1.94 Å", "spin_on_each_atom": {"HSE06": 0.691, "DD-PBE0": 0.73, "r²SCAN": 0.631, "PBEsol": 0.548}, "spin_in_its_sphere_in_HSE06": {"s": 0.011, "p": 0.577}, "isotropic_a_MHz": {"HSE06": -12.7, "DD-PBE0": -14.4, "r²SCAN": -21.1, "PBEsol": -6.66}, "core's_part_of_a_in_HSE06_MHz": 23.2, "axial_b_MHz": {"HSE06": -27.6, "DD-PBE0": -29.0, "r²SCAN": -25.3, "PBEsol": -21.4}, "principal_values_in_HSE06_MHz": [-67.9, 15.0, 14.8], "axis_of_b_in_HSE06": "-0.48 0.33 0.81", "quadrupole_coupling_eQVzz/h_MHz": {"HSE06": -10.7, "DD-PBE0": -11.6, "r²SCAN": -9.39, "PBEsol": -7.27}, "η_in_HSE06": 0.19}, {"nucleus": "¹⁷O", "count": 1, "place_Å": "1.46 -2.72 -3.46", "from_the_nearest_atom_with_the_most_spin_Å": 4.46, "neighbours": "4 Al at 1.89 to 2.05 Å", "spin_on_each_atom": {"HSE06": 0.248, "DD-PBE0": 0.228, "r²SCAN": 0.254, "PBEsol": 0.253}, "spin_in_its_sphere_in_HSE06": {"s": 0.007, "p": 0.217}, "isotropic_a_MHz": {"HSE06": -9.62, "DD-PBE0": -10.4, "r²SCAN": -11.8, "PBEsol": -5.98}, "core's_part_of_a_in_HSE06_MHz": 8.88, "axial_b_MHz": {"HSE06": -10.6, "DD-PBE0": -9.91, "r²SCAN": -10.7, "PBEsol": -10.2}, "principal_values_in_HSE06_MHz": [-30.9, 1.04, 0.96], "axis_of_b_in_HSE06": "-0.20 0.60 0.77", "quadrupole_coupling_eQVzz/h_MHz": {"HSE06": -2.41, "DD-PBE0": -2.07, "r²SCAN": -2.44, "PBEsol": -2.27}, "η_in_HSE06": 0.53}, {"nucleus": "¹⁷O", "count": 1, "place_Å": "-3.07 0.09 -3.44", "from_the_nearest_atom_with_the_most_spin_Å": 2.47, "neighbours": "4 Al at 1.88 to 2.03 Å", "spin_on_each_atom": {"HSE06": 0.164, "DD-PBE0": 0.14, "r²SCAN": 0.181, "PBEsol": 0.183}, "spin_in_its_sphere_in_HSE06": {"s": 0.004, "p": 0.145}, "isotropic_a_MHz": {"HSE06": -5.88, "DD-PBE0": -6.15, "r²SCAN": -7.51, "PBEsol": -3.6}, "core's_part_of_a_in_HSE06_MHz": 5.91, "axial_b_MHz": {"HSE06": -7.13, "DD-PBE0": -6.21, "r²SCAN": -7.7, "PBEsol": -7.42}, "principal_values_in_HSE06_MHz": [-20.1, 1.26, 1.23], "axis_of_b_in_HSE06": "0.61 -0.18 0.78", "quadrupole_coupling_eQVzz/h_MHz": {"HSE06": -1.27, "DD-PBE0": -1.0, "r²SCAN": -1.48, "PBEsol": -1.45}, "η_in_HSE06": 0.73}, {"nucleus": "¹⁷O", "count": 1, "place_Å": "-3.07 -2.64 0.84", "from_the_nearest_atom_with_the_most_spin_Å": 2.31, "neighbours": "4 Al at 1.87 to 1.99 Å", "spin_on_each_atom": {"HSE06": 0.135, "DD-PBE0": 0.121, "r²SCAN": 0.144, "PBEsol": 0.155}, "spin_in_its_sphere_in_HSE06": {"s": 0.004, "p": 0.119}, "isotropic_a_MHz": {"HSE06": -6.95, "DD-PBE0": -7.49, "r²SCAN": -8.03, "PBEsol": -4.51}, "core's_part_of_a_in_HSE06_MHz": 4.85, "axial_b_MHz": {"HSE06": -5.93, "DD-PBE0": -5.44, "r²SCAN": -6.24, "PBEsol": -6.35}, "principal_values_in_HSE06_MHz": [-18.8, -1.07, -0.96], "axis_of_b_in_HSE06": "0.89 0.43 0.13", "quadrupole_coupling_eQVzz/h_MHz": {"HSE06": 3.08, "DD-PBE0": 2.98, "r²SCAN": 3.01, "PBEsol": 2.99}, "η_in_HSE06": 0.73}, {"nucleus": "¹⁷O", "count": 1, "place_Å": "-0.75 3.99 0.86", "from_the_nearest_atom_with_the_most_spin_Å": 2.33, "neighbours": "4 Al at 1.86 to 1.97 Å", "spin_on_each_atom": {"HSE06": 0.105, "DD-PBE0": 0.094, "r²SCAN": 0.114, "PBEsol": 0.125}, "spin_in_its_sphere_in_HSE06": {"s": 0.004, "p": 0.093}, "isotropic_a_MHz": {"HSE06": -5.57, "DD-PBE0": -6.03, "r²SCAN": -6.36, "PBEsol": -3.51}, "core's_part_of_a_in_HSE06_MHz": 3.79, "axial_b_MHz": {"HSE06": -4.68, "DD-PBE0": -4.29, "r²SCAN": -5.01, "PBEsol": -5.17}, "principal_values_in_HSE06_MHz": [-14.9, -0.91, -0.86], "axis_of_b_in_HSE06": "0.07 0.99 -0.12", "quadrupole_coupling_eQVzz/h_MHz": {"HSE06": 2.87, "DD-PBE0": 2.79, "r²SCAN": 2.81, "PBEsol": 2.81}, "η_in_HSE06": 0.58}, {"nucleus": "²⁷Al", "count": 1, "place_Å": "-2.45 -1.40 -0.49", "from_the_nearest_atom_with_the_most_spin_Å": 1.9, "neighbours": "6 O at 1.82 to 1.94 Å", "spin_on_each_atom": {"HSE06": -0.009, "DD-PBE0": -0.01, "r²SCAN": -0.01, "PBEsol": -0.006}, "spin_in_its_sphere_in_HSE06": {"s": -0.004, "p": -0.007, "d": -0.001}, "isotropic_a_MHz": {"HSE06": -9.02, "DD-PBE0": -9.3, "r²SCAN": -8.53, "PBEsol": -7.44}, "axial_b_MHz": {"HSE06": -0.33, "DD-PBE0": -0.33, "r²SCAN": -0.28, "PBEsol": -0.28}, "principal_values_in_HSE06_MHz": [-9.67, -8.86, -8.52], "axis_of_b_in_HSE06": "-0.44 0.73 0.51", "quadrupole_coupling_eQVzz/h_MHz": {"HSE06": -3.18, "DD-PBE0": -3.27, "r²SCAN": -2.9, "PBEsol": -2.86}, "η_in_HSE06": 0.89}, {"nucleus": "¹⁷O", "count": 1, "place_Å": "1.35 0.31 0.15", "from_the_nearest_atom_with_the_most_spin_Å": 2.67, "neighbours": "1 O at 1.49 Å and 2 Al at 2.08 to 2.15 Å", "spin_on_each_atom": {"HSE06": 0.074, "DD-PBE0": 0.059, "r²SCAN": 0.126, "PBEsol": 0.189}, "spin_in_its_sphere_in_HSE06": {"s": 0.003, "p": 0.068}, "isotropic_a_MHz": {"HSE06": -5.04, "DD-PBE0": -4.87, "r²SCAN": -7.16, "PBEsol": -5.42}, "core's_part_of_a_in_HSE06_MHz": 2.89, "axial_b_MHz": {"HSE06": 1.75, "DD-PBE0": 1.42, "r²SCAN": 2.83, "PBEsol": 3.9}, "principal_values_in_HSE06_MHz": [-8.27, -5.3, -1.53], "quadrupole_coupling_eQVzz/h_MHz": {"HSE06": -20.7, "DD-PBE0": -21.1, "r²SCAN": -20.0, "PBEsol": -18.4}, "η_in_HSE06": 0.21}], "agreement_between_methods": {"about": "Each is against HSE06. The overlap is 1 − Σ|s − s′|/Σ(|s| + |s′|) over all atoms, and is 1 where their spins are the same. The counts and the mean are over the shells above that have a principal value of 5 MHz or more in HSE06, and the mean is of the changes' sizes, in the principal value whose axis lies nearest to that of HSE06's largest.", "DD-PBE0": {"overlap_of_the_atoms'_spins": 0.97, "shells_with_the_same_sign_of_a": "8 of 8", "same_strongest_shell": true, "mean_change_in_the_largest_principal_value_percent": 5}, "r²SCAN": {"overlap_of_the_atoms'_spins": 0.93, "shells_with_the_same_sign_of_a": "8 of 8", "same_strongest_shell": true, "mean_change_in_the_largest_principal_value_percent": 16}, "PBEsol": {"overlap_of_the_atoms'_spins": 0.84, "shells_with_the_same_sign_of_a": "8 of 8", "same_strongest_shell": true, "mean_change_in_the_largest_principal_value_percent": 26}}, "host_crystal": {"space_group": "R-3c", "primitive_cell_Å": ["-4.7596 0.0000 0.0000", "2.3798 -4.1219 0.0000", "-2.3798 1.3740 4.3321"], "supercell_matrix": [[-2, -3, -1], [0, 2, -1], [3, 0, -1]], "nearest_image_Å": 12.7}, "run_times": ["a rough start in PBEsol or PBEsol+U, an HSE06 relaxation, and the couplings in HSE06 and then in the three other methods, in VASP (189 atoms): 5,870 s on 16 vCPUs (AMD EPYC).", "a rough start in PBEsol or PBEsol+U and an HSE06 relaxation of the other state, in VASP (189 atoms): 14,647 s on 16 vCPUs (AMD EPYC)."]}